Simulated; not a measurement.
{"formula": "Mo4Co2C", "space_group": "Fd-3m", "property": "magnetocrystalline anisotropy and orbital moments", "method": {"name": "r²SCAN with spin–orbit coupling, by second variation with a local stand-in for r²SCAN's exchange–correlation kernel in the spins' response", "program": "dft", "known_error": "We haven't tested its orbital moments against measurements."}, "notes": ["Orbital moments are means over a site's atoms, within atomic spheres, in second variation, and positive where parallel to the atom's spin.", "The finest k-mesh has 125 points, with 194 empty bands and a smearing of 0.1 eV.", "An element's sites are numbered as they come in the structure.", "The remaining notes are on the crystal's structure and ground state.", "r²SCAN puts the magnetic metals Cr, Fe and Co too low in energy beside many of their compounds, so one that has been made can seem unstable, most of all where that element is among its competing phases.", "r²SCAN can give a metal moments that are too large, or that the real one lacks, and can choose the wrong order."], "values": {"anisotropy_constant_MJ_per_m3": null, "spin_magnetisation_T": 0.24, "orbital_moments_μB": {"spins along a": {"Mo1": -0.002, "Mo2": -0.003, "Co": 0.04}}}, "structure": {"origin_choice": 2, "cell": {"a": 11.242}, "sites": [["Mo", "16c", 0, 0, 0], ["Mo", "48f", 0.4353, 0.125, 0.125], ["Co", "32e", 0.2059, 0.2059, 0.2059], ["C", "16d", 0.5, 0.5, 0.5]], "relaxed_in": "r²SCAN", "starting_structure": "a calculated one from the Materials Project"}, "ground_state": {"method": "r²SCAN", "program": "dft", "energy_above_hull_meV_per_atom": 47, "magnetic_order": "ferromagnetic"}, "notes_on_the_results": {"notes": ["Spin–orbit coupling is added to the collinear state by second variation. In r²SCAN the spin moments within atomic spheres are Mo1 −0.10, Co 1.03 μB.", "The crystal and its order are cubic, so to second order in the coupling no direction is favoured. The fourth-order constant that is left isn't calculated. In a metal it is usually some hundredths of a MJ/m³, but can be much more where an atom has a large orbital moment."]}, "run_times": {"this_property": ["r²SCAN single point with force-theorem magnetic anisotropy (28 atoms, 5×5×5 k-mesh, spin-polarised): 60 s on 16 vCPUs (AMD EPYC)."]}}